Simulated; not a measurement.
{"formula": "Rb2Sc2NpTe6", "space_group": "C2/m", "property": "effective masses", "method": {"name": "r²SCAN+rVV10 without spin–orbit coupling or phonons, as the bare bands' conductivity masses, averaged over each edge's carriers at 300 K", "program": "The DFT code and BoltzTraP2 26.3.1", "known_error": "We have no test on magnets or on bands as narrow as its electrons', whose masses depend strongly on the functional, and whose real carriers often hop as small polarons."}, "notes": ["A carrier's mass is the harmonic mean over directions.", "The distance to the next band is the least at one k-point, among the states within 0.1 eV of the edge.", "The masses are averaged over magnetic domains.", "The moments are held in their order, which a real crystal may have lost at 300 K. Another order, even of nearly the same energy, can halve or double a heavy mass.", "Values are capped at 50 mₑ. A heavier mass is only rough, and the interpolation's noise can make it far too light.", "In reality an actinide's 5f bands are much changed by spin–orbit coupling and by correlation, which are left out, so the figures for any edge that is made of them are only a rough guide.", "The remaining notes are on the crystal's structure and ground state.", "A partly filled 5f shell has several states in r²SCAN, and a calculation can end in one that is up to 0.1 eV per atom above the lowest, with another gap and another ranking of the magnetic orders.", "The ground state's moments on neptunium are the spins alone, without the orbital moments that spin–orbit coupling brings. The real moments on neptunium, and their order, may be quite different, or they may vanish.", "With moments on an open 5f shell, the gap in r²SCAN+rVV10 was typically one to two thirds of HSE06's in our tests, both without spin–orbit coupling, which may narrow them.", "With spin–orbit coupling a gap in r²SCAN+rVV10 is usually too narrow, so it needn't be nearer the real one than the gap without.", "r²SCAN+rVV10 can choose the wrong magnetic order, or give one to a crystal that really has none."], "caution": "The crystal's structure or ground state is in some doubt; see the notes after the results.", "structure": {"cell": {"a": 7.387, "b": 12.852, "c": 8.954, "beta": 105.66}, "sites": [["Rb", "4g", 0, 0.1633, 0], ["Sc", "4h", 0, 0.3323, 0.5], ["Np", "2c", 0, 0, 0.5], ["Te", "4i", 0.2828, 0, 0.3062], ["Te", "8j", 0.2364, 0.1703, 0.6944]], "relaxed_in": "r²SCAN+rVV10", "starting_structure": "a calculated one from the Alexandria database"}, "values": {"electron_mass_mₑ": 3.8, "electron_masses_by_direction_mₑ": {"along a": 2.3, "along b": 2.9, "normal to the ab plane": "over 50"}, "electron_density_of_states_mass_mₑ": 5.1, "effective_density_of_conduction_states_at_300_K_per_cm3": 2.9e+20, "distance_to_the_next_conduction_band_of_its_spin_eV": 0.01, "hole_mass_mₑ": 1.0, "hole_masses_by_direction_mₑ": {"along a": 0.59, "along b": 0.82, "normal to the ab plane": 46}, "hole_density_of_states_mass_mₑ": 2.1, "effective_density_of_valence_states_at_300_K_per_cm3": 7.7e+19, "distance_to_the_next_valence_band_of_its_spin_eV": 0.0}, "ground_state": {"method": "r²SCAN+rVV10", "program": "dft", "energy_above_hull_meV_per_atom": 31, "magnetic_order": "antiferromagnetic"}, "notes_on_the_results": {"notes": ["Electrons: 2.26 mₑ along a, 2.88 along b and 310 normal to the ab plane, with a harmonic mean of 3.79. Their density-of-states mass, with all bands and valleys, is 5.12 mₑ. At the edge's own wavevector, the next band of its spin lies 0.08 eV higher. Among the states within 0.1 eV of the edge, that vertical distance falls to about 0.01 eV.", "The magnetic cell is twice as large as the crystal's primitive cell. That folds the bands, so the next band can be the same one, brought from another wavevector.", "The remaining notes are on the crystal's structure and ground state.", "The ground state's band edges weren't searched for again with spin–orbit coupling, so its gap with that may be too wide."]}, "run_times": {"this_property": ["r²SCAN+rVV10 single point with band energies, 7 runs (22 atoms, 64 k-points, spin-polarised): from 14 min (bands at 37 k-points) to 30 min (bands at 320 k-points) on 16 vCPUs, summing to 2.7 h.", "BoltzTraP2, band interpolation and Boltzmann transport (22 atoms, 18 bands, 825 irreducible k-points): 34 s on 4 vCPUs (AMD EPYC).", "Together these used 43 vCPU-hours."]}}